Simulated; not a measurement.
{"formula": "Sr2RhPtN", "space_group": "P4/mmm", "property": "band gap", "method": {"name": "HSE06, without phonons or spin–orbit coupling", "program": "dft", "known_error": "In our tests HSE06 left no gap in two magnets that are measured to have one of about 1 eV or more."}, "notes": ["The calculation keeps the crystal's symmetry, so it could miss a gap that needs orbitals or charges to order, or atoms to pair.", "Spin–orbit coupling, which is left out, can open a gap in a partly filled 4d or 5d shell.", "An atomic sphere holds only a third to three quarters of a 4d or 5d ion's spin."], "caution": "The crystal's structure or ground state is in some doubt; see the notes after the results.", "structure": {"cell": {"a": 5.341, "c": 3.735}, "sites": [["Sr", "2e", 0, 0.5, 0.5], ["Rh", "1a", 0, 0, 0], ["Pt", "1c", 0.5, 0.5, 0], ["N", "1b", 0, 0, 0.5]], "relaxed_in": "r²SCAN", "starting_structure": "a calculated one from the Alexandria database"}, "values": {"band_gap_eV": 0.0, "sizes_of_the_largest_moments_within_atomic_spheres_μB": {"Rh": 0.59}}, "ground_state": {"method": "r²SCAN", "program": "dft", "energy_above_hull_meV_per_atom": 71, "band_gap_eV": 0.0, "band_gap_with_spin_orbit_eV": 0.0, "magnetic_order": "antiferromagnetic", "kind_of_order_is_decided_in_this_method": false}, "notes_on_the_results": {"notes": ["The valence and conduction bands overlap, by at least 0.14 eV.", "The remaining notes are on the crystal's structure and ground state.", "The magnetic order is undecided, since the lowest states are too close to rank with confidence. Only some starts reach its moments, and DFT often gives such a metal moments that the real one lacks, so this one's may not be real."]}, "run_times": {"this_property": ["HSE06 single point with band energies, 2 runs (10 atoms, 64 k-points, bands at 9 k-points, spin-polarised): 22 to 42 s each on 16 vCPUs (AMD EPYC).", "PBEsol+U single point (10 atoms, 18 k-points, spin-polarised): 4 s on 4 vCPUs (AMD EPYC).", "PBEsol+U search for the lowest filling of the orbitals (10 atoms, 18 k-points, spin-polarised, light settings): 22 s on 4 vCPUs (AMD EPYC).", "PBEsol+U single point (10 atoms, 18 k-points, spin-polarised): 7 s on 4 vCPUs (AMD EPYC).", "Together these used 19 vCPU-minutes."]}}